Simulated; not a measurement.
{"formula": "Pd4Cu3In", "space_group": "P4/mmm", "property": "orbital make-up of the electronic states", "method": {"name": "r²SCAN, with Löwdin's projections of the states", "program": "our DFT code", "known_error": "In our tests on 61 crystals, our DFT code and VASP agreed within 0.05 eV on a centre and 1 point on a share nine times in ten, but another choice of orbitals often changes a share by 10 to 60% of itself, and typically moves a centre by 0.1 eV, or by 0.3 for an early metal's d and 0.7 for a metal's p."}, "notes": ["Our DFT code projects the states on free atoms' orbitals, made orthogonal by Löwdin's method, and our own script averages over energy, so counts and shares are approximate.", "A shell's centre is the mean energy of the middle 80% of its filled states, over all its element's atoms, and its marks are the means around their 10% and 90% points. Its count includes its share of the bonds, so a formally empty shell has one too.", "Energies are from the Fermi level, and states are counted down to −12 eV, or −17 for In 5s and In 5p. A shell may have gaps between its marks, so its centre is a mean and needn't be a level. Weight in a distant band can pull a mark far out, and the centre too.", "Densities of states are of both spins, and are converged to about 5%, except beside narrow peaks and in dips. Those at the Fermi level are averaged over about 0.1 eV, so beside a steep edge they take in its tail.", "The rest of the states lies in shells that aren't named, such as most elements' outer s, or in no orbital, as between the atoms. Most metals' empty p shells aren't projected on, so their neighbours' counts and shares take in part of that weight.", "These states are calculated without spin–orbit coupling, which would split In 5p."], "values": {"filled_shells": {"Pd 4d": {"electrons_per_atom": 9.4, "centre_eV": -2.94, "lower_mark_eV": -4.7, "upper_mark_eV": -1.1}, "Cu 3d": {"electrons_per_atom": 9.8, "centre_eV": -2.22, "lower_mark_eV": -3.9, "upper_mark_eV": -1.1}, "In 5s": {"electrons_per_atom": 1.2, "centre_eV": -6.44, "lower_mark_eV": -8.3, "upper_mark_eV": -1.6}, "In 5p": {"electrons_per_atom": 2.1, "centre_eV": -3.91, "lower_mark_eV": -6.1, "upper_mark_eV": -0.9}}, "states_at_the_fermi_level_per_eV_per_atom": 0.24, "mean_states_per_eV_per_atom_in_ranges_from_the_fermi_level": {"−1.5 to 0 eV": 1.25, "−0.3 to 0 eV": 0.26, "0 to 0.3 eV": 0.25, "0 to 1.5 eV": 0.29}, "shares_at_the_fermi_level_percent": {"Pd 4d": 33, "Cu 3d": 18, "In 5p": 17, "In 5s": 3, "the rest": 28}, "states_at_the_fermi_level_per_eV_per_atom_of_its_element": {"Pd 4d": 0.16, "Cu 3d": 0.11, "In 5s": 0.064, "In 5p": 0.32}}, "structure": {"cell": {"a": 4.22, "c": 6.381}, "sites": [["Pd", "4i", 0, 0.5, 0.2369], ["Cu", "1a", 0, 0, 0], ["Cu", "1b", 0, 0, 0.5], ["Cu", "1c", 0.5, 0.5, 0], ["In", "1d", 0.5, 0.5, 0.5]], "relaxed_in": "r²SCAN", "starting_structure": "a calculated one from the Alexandria database"}, "ground_state": {"method": "r²SCAN", "program": "our DFT code", "energy_above_hull_meV_per_atom": 3, "magnetic_order": "none"}, "notes_on_the_results": {"notes": ["Within 1.5 eV of the Fermi level the density of states, per eV and atom and averaged over about 0.1 eV, is highest (3.12) at the lower end of that range. Within 1.5 eV of the Fermi level it is lowest (0.24) at the Fermi level."]}, "run_times": {"this_property": ["Our DFT code, r²SCAN single point with density of states (8 atoms, 486 k-points, 2,816-point k-mesh for the density of states): 16 s on 16 vCPUs (AMD EPYC)."]}}